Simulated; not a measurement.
{"material": "Fd-3m La₂Zr₂O₇(110) on Fm-3m Rh(110)", "what": "A dielectric film's permittivity, and the inverse capacitance of its ideal interface, calculated in r²SCAN+rVV10", "check_against_measurements": "The interface capacitance from this method failed its check against measurements, so it is only an ideal, abrupt interface's and shouldn't be taken for a real device's. On six measured capacitors it did worse than guessing, being about 60 m²/F too low for two of amorphous Al₂O₃, for which sapphire stood in, and from 7 too low to 9 too high for the others. The permittivities were far better than guessing, but also missed the bars that were set beforehand: the static one through a few crystals with soft modes, and the electronic one narrowly.", "cell": {"method": "Both lattices are from r²SCAN+rVV10 in VASP, and the electrode is strained to fit the film. This is the pair's smallest fit, whose faces needn't be those that would grow. The learned potential PET-MAD, with D3's dispersion, relaxed 32 placings and chose the endings and how the two lie. r²SCAN+rVV10 in our DFT code then relaxed the stack to 0.01 eV/Å, within any symmetry that it nearly had, and with the electrode's last 3 Å held where that potential left it. The DFT runs have no spin. It wasn't searched for unstable modes, and nothing tests whether the two would react.", "film": {"bulk_lattice_lengths_A": [10.784, 10.784, 10.784], "atoms": 132, "thickness_between_outer_atoms_A": 23.0, "plane_at_the_interface_before_relaxing": "1 La and 1 Zr and 2 O"}, "electrode": {"bulk_lattice_lengths_A": [3.795, 3.795, 3.795], "atoms": 64, "thickness_between_outer_atoms_A": 9.2, "plane_at_the_interface_before_relaxing": "8 Rh", "strain_in_the_plane": "+0.5% and +0.5%"}, "shortest_distance_across": "2.03 Å, from the electrode's Rh to the film's O"}, "definitions": "The permittivity is along the film's normal. For a film of thickness t, 1/C per area is t/(ε ε₀) plus this one interface's inverse capacitance, and a capacitor's other interface adds its own. t counts from where the film would begin if all its atoms had the density of its middle, and each Å by which that plane is moved into the film adds 11.29/ε m²/F. A negative value only means that the film acts thinner than t. The added oxide thickness is the same quantity in Å of SiO₂. The electrode's imperfect screening is included. A small part of that, the Fermi level's rise within its bands, was worked out from its levels outside the program. Here t counts from 1.95 Å above the electrode's highest atom. Our DFT code's own output counts t from the input's dielectric_boundary, midway between the two sides, and lacks that small part, so it prints another value.", "with_relaxed_ions": {"method": "r²SCAN+rVV10, on 4×3 k-points with 0.15 eV of Gaussian smearing. A charged sheet over the film draws in 3×10¹² electrons per cm², and the values come from a straight line through the potential's change in the film. The ions relax in its field, at 0 K, with the film free along its normal and in shear but clamped in its plane. Constant forces cancel those that the first relaxation left.", "program": "Our DFT code (PAW, 500 eV)", "known_error": "The permittivity was a median of 4% from measurements at room temperature, on 39 crystals, but four of the five measured above 30 came out 18 to 110% too high. The inverse capacitance failed its check, and in trials on about 40 stacks a thicker film, a tighter relaxation or an electrode's finer k-mesh moved it by up to 0.8 m²/F, but for one that then fell into another structure.", "errors_from_the_lines_bend_and_any_leak_alone": {"permittivity": 0.2, "inverse_capacitance_m2_per_F": 0.03}, "static_permittivity": 28.0, "inverse_interface_capacitance_m2_per_F": 2.7, "added_oxide_thickness_A": 0.9}, "with_frozen_ions": {"method": "r²SCAN+rVV10, on 4×3 k-points with 0.15 eV of Gaussian smearing. A charged sheet over the film draws in 3×10¹² electrons per cm², and the values come from a straight line through the potential's change in the film. The ions are frozen.", "program": "Our DFT code (PAW, 500 eV)", "known_error": "The permittivity was 5% too high on average, against 36 measured crystals. This inverse capacitance wasn't compared with measurements. A k-mesh twice as fine moved it by up to 0.3 m²/F on ten electrodes. VASP repeated it within 0.5 on five of the six stacks that had a value in both codes.", "errors_from_the_lines_bend_and_any_leak_alone": {"permittivity": 0.02, "inverse_capacitance_m2_per_F": 0.1}, "electronic_permittivity": 4.48, "inverse_interface_capacitance_m2_per_F": 3.8, "added_oxide_thickness_A": 1.3}, "bulk_crystal": {"method": "The dielectric response of the film's bulk crystal in r²SCAN+rVV10, along the film's normal, at 0 K and in a fixed cell", "program": "our DFT code", "known_error": "Against measurements, the electronic value was 5% too high on average (41 crystals). The static one was a median of 5% off (43), but up to 60% too high where a mode is soft, and over three times too high in rutile.", "pressure_at_this_lattice_GPa": 0.1, "static_permittivity": 28.1, "electronic_permittivity": 4.48}, "structure": {"about": "As relaxed above. The first 132 atoms are the film's.", "cell_in_the_plane_A": [[7.625, 0.0], [0.0, 10.784]], "symbols": "O O La Zr O O La La Zr Zr O O O O O O O O O O La La Zr Zr O O O O La La Zr Zr O O O O O O O O O O La La Zr Zr O O O O La La Zr Zr O O O O O O O O O O La La Zr Zr O O O O La La Zr Zr O O O O O O O O O O La La Zr Zr O O O O La La Zr Zr O O O O O O O O O O La La Zr Zr O O O O La La Zr Zr O O O O O O O O La Zr O O Rh Rh Rh Rh Rh Rh Rh Rh Rh Rh Rh Rh Rh Rh Rh Rh Rh Rh Rh Rh Rh Rh Rh Rh Rh Rh Rh Rh Rh Rh Rh Rh Rh Rh Rh Rh Rh Rh Rh Rh Rh Rh Rh Rh Rh Rh Rh Rh Rh Rh Rh Rh Rh Rh Rh Rh Rh Rh Rh Rh Rh Rh Rh Rh", "positions_A": "2.10 2.85 40.15; 5.53 2.85 40.15; 7.63 4.30 39.95; 3.81 3.95 39.85; 5.30 5.49 39.64; 2.32 5.49 39.64; 5.73 1.48 38.15; 1.89 1.48 38.15; 5.63 6.67 38.02; 2.00 6.67 38.02; 7.63 3.04 38.11; 3.81 0.25 38.09; 3.81 7.61 38.10; 0.00 6.22 38.38; 3.81 3.29 38.01; 0.00 10.72 38.12; 5.44 5.43 36.49; 6.07 8.20 36.66; 1.56 8.20 36.66; 2.19 5.43 36.49; 3.81 9.50 36.43; 7.63 4.00 36.04; 3.81 4.07 36.06; 7.63 9.61 36.40; 2.24 2.78 35.83; 1.59 10.85 35.84; 6.04 10.85 35.84; 5.39 2.78 35.83; 1.88 6.92 34.29; 5.75 6.92 34.29; 1.91 1.38 34.27; 5.72 1.38 34.27; 3.81 8.22 34.36; 0.00 5.52 34.27; 0.00 2.31 34.27; 3.81 0.59 34.23; 0.00 8.67 34.34; 3.81 5.05 34.28; 1.58 0.08 32.69; 2.24 2.79 32.71; 5.39 2.79 32.71; 6.04 0.08 32.69; 0.00 4.18 32.34; 3.81 9.55 32.43; 0.00 9.51 32.43; 3.81 4.12 32.36; 6.05 8.17 32.09; 5.39 5.48 32.04; 2.24 5.48 32.04; 1.58 8.17 32.09; 5.72 1.44 30.48; 1.91 1.44 30.48; 5.71 6.83 30.48; 1.91 6.83 30.48; 0.00 2.79 30.46; 3.81 0.09 30.50; 3.81 7.73 30.49; 0.00 5.96 30.47; 3.81 3.25 30.47; 0.00 10.40 30.49; 5.39 5.49 28.90; 6.05 8.19 28.91; 1.58 8.19 28.91; 2.24 5.49 28.90; 3.81 9.52 28.60; 0.00 4.13 28.55; 3.81 4.14 28.55; 0.00 9.53 28.59; 2.23 2.80 28.24; 1.58 0.10 28.25; 6.05 0.10 28.25; 5.40 2.80 28.24; 1.91 6.84 26.67; 5.72 6.84 26.67; 1.90 1.44 26.67; 5.73 1.44 26.67; 3.81 8.18 26.69; 0.00 5.49 26.65; 0.00 2.33 26.66; 3.81 0.57 26.67; 0.00 8.66 26.67; 3.81 5.00 26.65; 1.58 0.10 25.09; 2.24 2.78 25.07; 5.39 2.78 25.07; 6.05 0.10 25.09; 0.00 4.16 24.72; 3.81 9.56 24.80; 0.00 9.53 24.76; 3.81 4.12 24.72; 6.04 8.19 24.45; 5.39 5.48 24.46; 2.23 5.48 24.46; 1.59 8.19 24.45; 5.70 1.50 22.88; 1.92 1.50 22.88; 5.72 6.79 22.89; 1.90 6.79 22.89; 0.00 2.82 22.80; 3.81 0.13 22.90; 3.81 7.71 22.87; 0.00 5.99 22.93; 3.81 3.26 22.80; 0.00 10.45 22.85; 5.40 5.45 21.34; 6.06 8.17 21.32; 1.56 8.17 21.32; 2.23 5.45 21.34; 3.81 9.42 21.09; 7.63 4.10 20.73; 3.81 4.21 20.78; 7.63 9.47 21.01; 2.25 2.81 20.46; 1.64 10.85 20.63; 5.99 10.85 20.63; 5.38 2.81 20.46; 1.93 6.84 19.08; 5.69 6.84 19.08; 1.83 1.32 19.12; 5.80 1.32 19.12; 3.81 8.36 19.12; 0.00 5.64 19.11; 7.63 2.21 19.03; 3.81 0.83 18.82; 7.63 8.83 19.08; 3.81 5.31 19.07; 1.51 0.16 17.40; 6.12 0.16 17.40; 3.81 9.73 17.22; 7.63 9.42 17.12; 5.90 8.19 17.13; 1.72 8.19 17.13; 0.00 4.22 6.00; 5.72 5.57 7.19; 0.00 4.23 8.56; 5.72 2.87 9.92; 0.00 4.22 11.19; 5.72 2.87 12.55; 0.00 4.22 13.92; 5.72 2.90 15.12; 3.81 4.22 6.00; 1.91 5.57 7.19; 3.81 4.23 8.56; 1.91 2.87 9.92; 3.81 4.22 11.19; 1.91 2.87 12.55; 3.81 4.22 13.93; 1.90 2.90 15.12; 0.00 6.92 6.00; 5.72 8.27 7.19; 0.00 6.92 8.56; 5.72 5.58 9.91; 0.00 6.93 11.18; 5.72 5.57 12.54; 0.00 6.90 13.88; 5.72 5.54 15.11; 3.81 6.92 6.00; 1.91 8.27 7.19; 3.81 6.92 8.56; 1.91 5.58 9.91; 3.81 6.93 11.19; 1.91 5.57 12.54; 3.81 6.90 13.90; 1.91 5.54 15.11; 0.00 9.61 6.00; 5.72 0.18 7.19; 0.00 9.62 8.56; 5.72 8.28 9.88; 0.00 9.62 11.20; 5.72 8.27 12.55; 0.00 9.61 13.92; 5.73 8.21 15.11; 3.81 9.61 6.00; 1.91 0.18 7.19; 3.81 9.62 8.56; 1.91 8.28 9.88; 3.81 9.62 11.20; 1.91 8.27 12.55; 3.81 9.62 13.95; 1.89 8.21 15.11; 0.00 1.53 6.00; 5.72 2.88 7.19; 0.00 1.53 8.56; 5.72 0.18 9.91; 0.00 1.52 11.19; 5.72 0.18 12.61; 0.00 1.56 13.89; 5.78 0.23 15.20; 3.81 1.53 6.00; 1.91 2.88 7.19; 3.81 1.53 8.56; 1.91 0.18 9.91; 3.81 1.52 11.21; 1.91 0.18 12.61; 3.81 1.53 13.96; 1.85 0.23 15.20"}, "run_times": ["structure search with the learned potential PET-MAD and D3 (196 atoms): 631 s on 16 vCPUs (AMD EPYC).", "r²SCAN+rVV10 relaxation of the stack in our DFT code, with no result: 300 s on 16 vCPUs (AMD EPYC).", "r²SCAN+rVV10 relaxation of the stack in our DFT code (196 atoms): 1,149 s on 32 vCPUs (AMD EPYC).", "r²SCAN+rVV10 gating of the stack with frozen ions in our DFT code (196 atoms): 1,158 s on 32 vCPUs (AMD EPYC).", "r²SCAN+rVV10 gating of the stack with relaxed ions in our DFT code (196 atoms): 4,882 s on 60 vCPUs (Intel Xeon).", "r²SCAN+rVV10 dielectric response of the bulk crystal in our DFT code (22 atoms): 235 s on 16 vCPUs (AMD EPYC)."]}